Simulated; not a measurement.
{"formula": "Fe2B7", "space_group": "Pbam", "property": "barrier to an atom's migration", "of": {"atom": "B", "mechanism": "vacancy", "path": "the easiest"}, "method": {"name": "r²SCAN in a supercell, on paths from nudged elastic bands in the learned potential PET-OMat", "program": "The DFT code, with UPET 0.3.1 and ASE 3.30 for the paths", "known_error": "For vacancies in eight pure metals in our tests, plain r²SCAN missed measured barriers by 0.12 eV on average."}, "notes": ["The barrier is the least energy, above the lowest form of one isolated vacancy, at which the hops that were found join into an endless path. The energy to make the vacancy, its binding to other defects, and zero-point motion are left out.", "The supercell has 216 atoms and repeats every 8.6 Å, with the crystal's lattice held. The vacancy is neutral, since the crystal is a metal.", "The potential's own figures come from structures that the learned potential PET-OMat relaxed and DFT didn't. The potential was trained on PBE.", "PET-OMat takes no spins as input, and learned mostly from parallel ones.", "An element's sites are numbered in the order in which the structure lists them.", "The search follows a limited number of forms and hops, and can miss a lower path.", "Fixed settings of the search for hops, unless a run says otherwise: BFGS relaxes the defect's forms to 0.015 eV/Å or for 150 steps, whichever comes first. Each hop is first relaxed halfway along, in up to 5 of the roomiest ways past the atoms in between. Only hops that may bear on a barrier, and a few more, get a band, by one of those ways. Another way gets one only if its middle lies below that band's top, so a lower way can be missed. A band starts with 5 to 9 images between its ends, and has springs of 1 eV/Å² and the improved tangent. FIRE moves it to 0.3 eV/Å or for 25 steps, and then, with its top image climbing and looser limits for the others, to 0.04 eV/Å or for 80 steps. A band that passes a resting place is split there. A top image that hasn't settled is then moved on its own, by BFGS. A hop is given up if its ends relax to other places, if over 0.12 eV/Å is left on its top image, or if an atom jumps over 2.2 Å between images. In a larger cell BFGS relaxes each form and saddle to 0.01 eV/Å or for 110 steps, with a saddle kept from moving along its unstable mode, or along its band if none is found. It counts as lost there if its fastest atom's distance to one of its 4 nearest neighbours changes by over 0.3 Å. Any band still running 120 minutes into the search is stopped, and so is any relaxation at 180 minutes.", "Fixed settings of the denser bands in PET-OMat: up to 12 hops that still have no saddle, and may decide the easiest path or the barrier that was asked for, get such bands from two starts, and keep the lower. Those have 7 to 35 images between their ends, whatever number the run has set, and springs of 5 eV/Å². FIRE moves them whole for up to 250 steps, and only then do their top images climb, by BFGS. They are given up 220 minutes into the search, and in this potential the search's other two limits on time are 180 minutes longer than usual.", "Fixed settings of DFT's correction of a hop: it takes up to 10 quasi-Newton steps, which start from the potential's force constants and move no atom over 0.2 Å. They end once the next is predicted to change the energy by under 0.02 eV, or 0.06 after the last that is allowed, and that change is added. A saddle whose first forces reach 0.15 eV/Å (rms) is also tested by a step off it, if any step is left.", "The remaining notes are on the crystal's structure and ground state.", "The measured crystal that matches it was made under high pressure, and may be only metastable at normal pressure.", "r²SCAN puts the magnetic metals Cr, Fe and Co too low in energy beside many of their compounds, so one that has been made can seem unstable, most of all where that element is among its competing phases.", "r²SCAN can give a metal moments that are too large, or that the real one lacks, and can choose the wrong order."], "caution": "Some of these results are doubtful; see the notes after them.", "structure": {"cell": {"a": 10.579, "b": 16.985, "c": 2.867}, "sites": [["Fe", "4g", 0.0319, 0.2216, 0], ["Fe", "4g", 0.11, 0.9667, 0], ["Fe", "4h", 0.1784, 0.6215, 0.5], ["Fe", "4h", 0.2336, 0.3843, 0.5], ["B", "4g", 0.0573, 0.5537, 0], ["B", "4g", 0.1004, 0.4451, 0], ["B", "4g", 0.1383, 0.838, 0], ["B", "4g", 0.1444, 0.7195, 0], ["B", "4g", 0.2078, 0.1792, 0], ["B", "4g", 0.2125, 0.2884, 0], ["B", "4g", 0.2116, 0.5223, 0], ["B", "4h", 0.0254, 0.3992, 0.5], ["B", "4h", 0.0375, 0.0478, 0.5], ["B", "4h", 0.0445, 0.7008, 0.5], ["B", "4h", 0.0533, 0.8685, 0.5], ["B", "4h", 0.1082, 0.302, 0.5], ["B", "4h", 0.124, 0.1404, 0.5], ["B", "4h", 0.194, 0.0367, 0.5]], "relaxed_in": "r²SCAN", "starting_structure": "a measured one from the Crystallography Open Database"}, "values": {"barrier_eV": 0.64, "path_crosses_the_crystal": "along c", "hops_calculated_in_DFT": [{"between": "B11 and B3", "length_Å": 1.77, "saddle_above_the_lowest_form_eV": 0.64}], "energy_above_the_lowest_form_eV": {"B11": 0.0, "B12": 0.03, "B5": 0.22, "B10": 0.22, "B1": 0.24, "B3": 0.3, "B2": 0.45}, "neighbours_of_the_moving_atom": {"at_the_limiting_saddle": "3 B at 1.95 to 2.22 Å and 3 Fe at 1.97 to 2.05 Å", "nearest_other_atom_there": "B at 2.43 Å", "nearest_B_there_had_they_not_moved": "2.12 to 2.31 Å", "nearest_B_when_it_is_on_its_lattice_site": "4 at 1.77 to 2.01 Å"}, "by_the_learned_potential_alone": {"barrier_without_size_correction_eV": 0.55, "energies_along_the_limiting_hop_without_size_correction_eV": [0.01, 0.12, 0.43, 0.55, 0.45, 0.28, 0.2], "limiting_hop_bows_by_Å": 0.1}}, "ground_state": {"method": "r²SCAN", "program": "dft", "energy_above_hull_meV_per_atom": 15, "magnetic_order": "antiferromagnetic", "kind_of_order_is_decided_in_this_method": false}, "notes_on_the_results": {"notes": ["As the potential relaxes it in this supercell, without DFT, the vacancy is lowest at B11. It is 0.02 eV higher at B5, 0.08 eV higher at B1, 0.09 eV higher at B12 and 0.20 eV higher at B3.", "The barrier isn't corrected for the strain between the defect and its periodic copies, which is often worth 0.1 eV. The potential's correction, from a cell of 432 atoms (13.6 Å), wasn't applied, since the potential misses r²SCAN's energy for a form or saddle here by over 0.2 eV. The potential's own barrier is about the same in both cells, at 0.55 and 0.53 eV.", "The supercell's net moment is 0.4 μB with the vacancy at rest, and 0.0 at the saddle. Each was started from one pattern of spins, and other states of the spins or orbitals, which weren't searched, could shift the barrier.", "On the potential's vacancy and saddle, r²SCAN found forces of 0.13 eV/Å (rms). Relaxing them in r²SCAN moved atoms by up to 0.10 Å. That took 4 steps for the vacancy and 10 steps for the saddle.", "Of 26 candidate hops, the potential has a finished band for 21. With no correction for the cell's size, it has the limiting hop's top at 0.55 eV. The lowest hops that this calculation left to the potential are one from B12 to B10, of 1.62 Å along a, with its top at 0.30 eV; one from B1 to B2, of 1.67 Å along a, at 0.33 eV; one from B11 to B9, of 1.72 Å along ⟨110⟩, at 0.69 eV. Those with no finished band include one from B12 to B8, of 1.87 Å in the ab plane, whose roughly relaxed middle lies at 1.87 eV.", "By the potential alone, on structures that it relaxed and with its size corrections, joining hops into one network in the ac plane takes 0.68 eV more than its own easiest path.", "No barrier is given for all three directions, since DFT didn't settle the saddle in 10 steps from the learned potential's structure.", "In the supercell the potential has 0.55 eV for the saddle that limits its own easiest path, and on the same structures, with no atom moved, a second potential, MACE-MPA-0, has 0.76 eV.", "The remaining notes are on the crystal's structure and ground state.", "The magnetic order is undecided, since the lowest states are too close to rank with confidence.", "Against the structure on which the magnetic orders were first compared, the lowest one's relaxation shifts atoms by up to 0.10 Å."]}, "run_times": {"this_property": ["The learned potential PET-OMat, relaxations and nudged elastic bands for a vacancy's hops, then single points of the smaller cell in MACE-MPA-0 (215 atoms, at least 21 paths, minima and saddles relaxed again with 431 atoms): 38 min on 16 vCPUs (Intel Xeon).", "The learned potential PET-OMat, finite-difference Hessian to precondition DFT's steps, 8 runs (215 atoms): 6.7 to 7.8 min each on 4 vCPUs (AMD EPYC), summing to 59 min.", "r²SCAN single point, 52 runs (215 atoms, 36 k-points, spin-polarised): 8.3 to 19 min each on 16 vCPUs (AMD EPYC), summing to 10 h.", "Together these used 174 vCPU-hours."]}}